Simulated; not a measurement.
{"formula": "Ca2TaWO6", "space_group": "P2_1/c", "property": "refractive index and optical absorption", "method": {"name": "r²SCAN+U by independent particles, moved to HSE06's gap, without excitons, local fields, phonons or spin–orbit coupling", "program": "dft", "known_error": "We have no test on magnets, and in our tests on 54 other crystals with direct gaps over 1.2 eV, it missed the refractive index measured below the gap by 3% on average."}, "notes": ["In a magnet one shift for all transitions is crude, and those within an ion's own shell, which colour many such crystals, are missing. Its magnetic order, with its orbitals, has less symmetry than the given structure, and so adds to any difference between polarisations. Domains, or warmth, would average that part out. If p, d or f levels of W form a band edge, spin–orbit coupling mixes them, which can brighten a weak or forbidden transition, though not one that parity forbids, and can shrink the spread between polarisations.", "Spin–orbit coupling, which is left out, may change the gap and this spectrum.", "The onsets share the error of HSE06's gap. In our one test on a magnet of a 4d or 5d metal HSE06's gap was about 2 eV wider than the measured one, and in 44 magnetic insulators of 3d metals it missed by 0.7 eV on average.", "The remaining notes are on the crystal's structure and ground state.", "A non-collinear magnetic order, of which none was calculated, may be lower.", "The gap in r²SCAN+U may be too narrow, but a U on Mo or W can also open a gap in a crystal that is really a metal.", "The magnetic orders were compared without spin–orbit coupling, which is strong on W, and can change which is lowest.", "r²SCAN+U can choose the wrong magnetic order, or give one to a crystal that really has none."], "caution": "Some of these results are doubtful; see the notes after them.", "values": {"refractive_index_at_long_wavelengths": 2.33, "electronic_permittivity": 5.41, "refractive_index_at_589_nm": 2.75, "refractive_index_at_589_nm_by_polarisation": {"perpendicular to the ab plane": 2.64, "along a": 2.78, "along b": 2.82}, "birefringence_at_long_wavelengths": 0.065, "birefringence_at_589_nm": 0.176, "abbe_number": null, "onset_of_direct_absorption_at_1_per_μm_eV": 2.07, "onset_above_band_gap_eV": 0.15, "onset_of_direct_absorption_at_10_per_μm_eV": 2.44, "direct_absorption_at_589_nm_per_μm": 1.5, "efficiency_of_an_ideal_solar_cell_0.5_μm_thick_by_direct_absorption_percent": 19.2}, "structure": {"cell": {"a": 5.483, "b": 5.69, "c": 9.558, "beta": 124.64}, "sites": [["Ca", "4e", 0.266, 0.0522, 0.7528], ["Ta", "2a", 0, 0, 0], ["W", "2d", 0.5, 0, 0.5], ["O", "4e", 0.1418, 0.0389, 0.2418], ["O", "4e", 0.2481, 0.7132, 0.0568], ["O", "4e", 0.3393, 0.1934, 0.0464]], "relaxed_in": "r²SCAN+U (U = 3 eV on W)", "starting_structure": "a calculated one from the Alexandria database"}, "ground_state": {"method": "r²SCAN+U", "program": "dft", "energy_above_hull_meV_per_atom": 65, "magnetic_order": "antiferromagnetic"}, "notes_on_the_results": {"notes": ["Every transition is moved down by 0.39 eV, which makes the least direct gap 2.00 eV, as in HSE06. The band gap in HSE06 is 1.92 eV, and without phonons nothing is absorbed between the two.", "The transition across r²SCAN+U's least direct gap is forbidden or nearly so: its Kane energy 2|p|²/m is under 0.01 eV. The first transition at that point whose mean Kane energy is 1 eV or more lies 0.65 eV higher.", "Some polarisation reaches 1 per μm at 2.04 eV, and at 2.16 eV all of them do, a spread of 0.12 eV. The first polarisation lies at 4° from a and the last nearly perpendicular to the ab plane, 82° apart.", "Up to 9 eV, the mean ε₂, smoothed by 0.1 eV, has peaks of 7.2 at 2.7 eV, 6.8 at 5.7 eV, 4.4 at 7.0 eV and 5.6 at 8.4 eV.", "Light of 589 nm lies above the direct gap, so the index there is the real part of a complex one, which we haven't tested and which can change fast with the wavelength. The mean index rises by 0.6364 from 656 to 486 nm, for an Abbe number of 2.7, which doesn't count, since the crystal absorbs at or near those wavelengths.", "Sunlight (AM1.5G) offers 16.6 mA/cm² above the band gap of 1.92 eV, of which a film 500 nm thick on a mirror, with no reflection at its front, absorbs 12.9 by direct transitions. With only the radiative loss of a perfect absorber with that gap, a film's efficiency would be 19.2%.", "HSE06 can hold up moments and open a false gap in a compound of a 4d or 5d metal that is really a metal, as many ruthenates and molybdates are.", "The remaining notes are on the crystal's structure and ground state.", "The lowest calculated mixture of competing phases rests on the fitted energy of W, with which that metal's compounds are usually off by 0.1 eV for each of its atoms, and seldom by over 0.3. Alloys and other metal-rich compounds of W are left out in r²SCAN+U, and one of them might lower the mixture.", "In rougher runs, whose k-points may differ, another magnetic order lies only 1.1 meV per W above the one that is given, and has a gap in r²SCAN+U that is about 0.3 eV narrower.", "The ground state's band edges weren't searched for again with spin–orbit coupling, so its gap with that may be too wide."]}, "run_times": {"this_property": ["HSE06 single point with band energies (40 atoms, 18 k-points, bands at 7 k-points, spin-polarised): 1.8 min on 32 vCPUs (AMD EPYC).", "PBEsol+U single point (40 atoms, 6 k-points, spin-polarised): 16 s on 4 vCPUs (AMD EPYC).", "HSE06 single point (40 atoms, 18 k-points, spin-polarised): 80 s on 16 vCPUs (AMD EPYC).", "r²SCAN+U single point with independent-particle optics (40 atoms, 80 k-points, 356 bands, k·p interpolation between the k-points, spin-polarised): 5.2 min on 16 vCPUs (AMD EPYC).", "r²SCAN+U single point with independent-particle optics (40 atoms, 80 k-points, 1 k-point for the optics, 135 empty bands, spin-polarised): 1.9 min on 16 vCPUs (AMD EPYC).", "Together these used 3.2 vCPU-hours."]}}